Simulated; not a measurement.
{"material": "amorphous Zn₀.₆Ho₀.₄O₁.₂ on monolayer MoSe₂", "family": "amorphous insulators on monolayer channels", "design": {"channel": "MoSe2", "host": "Zn", "guest": "Ho", "share": 0.4, "nitrogen": 0}, "what": "one periodic stack of amorphous Zn₀.₆Ho₀.₄O₁.₂ and monolayer MoSe₂, with two interfaces", "formula": "Ho26Mo12Zn39H8O82Se24", "method": "A stack is periodic, with one perfect trigonal prismatic sheet of 12 formula units between the two faces of a film of the insulator. The film was melted and quenched alone by the learned potential PET-MAD, with every mass set to 25 u, and four hydrogens on each face, which extra anions balance (two H₂O in an oxide). Restraints kept it within 21 Å, the anions apart, and each hydrogen on an anion near its face. That potential, with D3's dispersion, laid the sheet on the film and set the stack's height. Then r²SCAN+rVV10 relaxed its atoms for up to about eight steps at Γ, and r²SCAN at one other k-point lined up the sheet and the film's middle by the potentials at their atoms. The insulator's edges are medians over 6 cells of the glass alone, which PET-MAD quenched and r²SCAN relaxed. They are from PBE0 with 1/ε∞ of exact exchange, in one snapshot of PET-MAD's zero-point and 300 K vibrations. The sheet is cut from the 2H crystal, as r²SCAN+rVV10 relaxes that. Its edges are the free sheet's in HSE06, each moved as spin–orbit coupling moves r²SCAN's. The code is our DFT code, but for the crystal, the spin–orbit shifts and the glass's ε∞, which are VASP's.", "check_against_measurements": {"summary": "This method failed its check, against 20 barriers for holes by photoemission on MoS₂ and WS₂ of one or more layers. A change of insulator was 1.31 eV off (root mean square), where 0.5 was allowed and predicting no change gives 1.28. The values were 1.0 eV off, and the worst, one each of TiO₂ and ZnO, 2.5 eV. Three changes of channel on silica were 0.95 eV off, against 0.57. Six conduction edges by internal photoemission were from 0.4 eV too low to 1.4 eV too high. These figures are from before hydrogen was tethered to the anions in the melt. The channel's gap, which the barrier for electrons subtracts, is unchecked, as are the density, the permittivity and the bonds.", "properties": {}}, "known_limit": "Where our DFT code holds a lanthanide's 4f shell in the core, it uses pslibrary's PAW files with an added f projector. That projector was set by agreement with VASP, so a repeat in VASP isn't wholly independent.", "caveats": ["The barriers rest on the dipoles of the film's faces, which the potential and the assumed amount of hydrogen set, and the standard errors leave that out. The potential feels no long-range field, and nothing keeps a film unpolarised. So a stack's barriers are for the film's middle, between faces whose own can differ by 2 eV. An insulator that is grown on a sheet may meet it quite differently, and its screening of the sheet's gap isn't included.", "A stack has a gap if r²SCAN gives it over 0.3 eV at its one k-point. The others are averaged in, and the mean is unsound if they are the majority.", "The learned potential treated Ho as Y. DFT has Ho with its 4f shell in the core, so the edges leave out any 4f levels.", "By our own rule, a cell is partly crystallised if its cations' strongest Bragg peak is over half a perfect crystal's. Glassy ones have 0.15 to 0.4 of it, and some lie between.", "The hybrid's gaps of these glasses can miss those of real films by about 2 eV either way. Silica's is 9.9 eV against a measured 8.9 (Afanas'ev and Stesmans, 2000).", "The quick quench leaves defects in some films, such as molecules of water, or silicon with under four anions."], "this_stack": {"electron_barrier_ev": 1.413, "hole_barrier_ev": 0.939, "r2scan_gap_at_one_k_point_ev": 1.508}, "mean_of_all_stacks": {"electron_barrier_ev": 1.346, "hole_barrier_ev": 1.004, "percent_with_a_gap": 100.0}, "partly_crystallised": false, "strongest_bragg_peak_of_the_cations": 0.253, "closest_pair_across_without_hydrogen": {"atoms": "Se–O", "angstrom": 2.83}, "hydrogens_on_no_anion": 0, "oxygens_with_two_or_more_hydrogens": 0, "quench_ps": 15.6, "structure_from_learned_potential": {"lattice_angstrom": [[11.46, 0.0, 0.0], [-5.73, 9.924, 0.0], [0.0, 0.0, 25.651]], "sites_fractional": [["Mo", 0.1687, 0.6839, 0.0695], ["Se", 0.8348, 0.35, 0.0037], ["Se", 0.8351, 0.3503, 0.1334], ["Mo", 0.335, 0.0184, 0.0702], ["Se", 0.0032, 0.6833, 0.0048], ["Se", 0.0004, 0.6824, 0.1338], ["Mo", 0.1682, 0.184, 0.0684], ["Se", 0.8354, 0.848, 0.0044], ["Se", 0.834, 0.8497, 0.1319], ["Mo", 0.3337, 0.5154, 0.0688], ["Se", 0.0037, 0.1858, 0.0028], ["Se", 0.0014, 0.1833, 0.1329], ["Mo", 0.5018, 0.8511, 0.0684], ["Se", 0.1681, 0.5178, 0.0045], ["Se", 0.1678, 0.5159, 0.1335], ["Mo", 0.5009, 0.3498, 0.0686], ["Se", 0.1696, 0.0171, 0.0046], ["Se", 0.1664, 0.0175, 0.1337], ["Mo", 0.6677, 0.681, 0.0685], ["Se", 0.3349, 0.3504, 0.0038], ["Se", 0.3343, 0.3501, 0.1332], ["Mo", 0.8378, 0.0184, 0.067], ["Se", 0.5014, 0.6827, 0.0047], ["Se", 0.5016, 0.6834, 0.1332], ["Mo", 0.6693, 0.1847, 0.0685], ["Se", 0.3342, 0.8535, 0.0062], ["Se", 0.3357, 0.8501, 0.1339], ["Mo", 0.8337, 0.5155, 0.0687], ["Se", 0.5008, 0.1826, 0.0043], ["Se", 0.5034, 0.1849, 0.134], ["Mo", 0.0026, 0.8502, 0.069], ["Se", 0.6674, 0.5153, 0.0039], ["Se", 0.6669, 0.5154, 0.1327], ["Mo", 0.0013, 0.3501, 0.0685], ["Se", 0.6678, 0.0178, 0.0036], ["Se", 0.6731, 0.0168, 0.1306], ["O", 0.1906, 0.2271, 0.6754], ["Zn", 0.1912, 0.8706, 0.6634], ["Zn", 0.4061, 0.1599, 0.57], ["O", 0.0938, 0.743, 0.7167], ["Zn", 0.3771, 0.7954, 0.7705], ["Ho", 0.8922, 0.2313, 0.4241], ["Zn", 0.4156, 0.6943, 0.451], ["O", 0.3307, 0.4048, 0.51], ["O", 0.4289, 0.0037, 0.5554], ["Zn", 0.5678, 0.7789, 0.5779], ["Ho", 0.8551, 0.0418, 0.5361], ["O", 0.5673, 0.3382, 0.5738], ["Ho", 0.7081, 0.3646, 0.648], ["Zn", 0.2928, 0.4926, 0.7723], ["O", 0.332, 0.2008, 0.7613], ["Zn", 0.2497, 0.1308, 0.3896], ["Zn", 0.4607, 0.716, 0.318], ["Ho", 0.1322, 0.5275, 0.3468], ["O", 0.5345, 0.6965, 0.3951], ["O", 0.7529, 0.9991, 0.4582], ["Ho", 0.7703, 0.9981, 0.8157], ["Zn", 0.0638, 0.9125, 0.2945], ["O", 0.8572, 0.5878, 0.6515], ["O", 0.5877, 0.3663, 0.8256], ["Ho", 0.9573, 0.9691, 0.4193], ["O", 0.6442, 0.1592, 0.6757], ["O", 0.9278, 0.9534, 0.2524], ["O", 0.7366, 0.1777, 0.8033], ["Zn", 0.9297, 0.2769, 0.7492], ["Zn", 0.3232, 0.0285, 0.7805], ["Zn", 0.5934, 0.4141, 0.2857], ["Ho", 0.8295, 0.7297, 0.5974], ["Zn", 0.6071, 0.6927, 0.7802], ["Zn", 0.6196, 0.5903, 0.4048], ["O", 0.5908, 0.2303, 0.4709], ["O", 0.0627, 0.8388, 0.6028], ["O", 0.879, 0.0984, 0.7331], ["Zn", 0.2371, 0.3776, 0.4382], ["O", 0.8477, 0.3954, 0.5855], ["Zn", 0.778, 0.2695, 0.3045], ["Ho", 0.09, 0.0526, 0.6234], ["O", 0.2311, 0.7558, 0.8228], ["O", 0.8262, 0.2264, 0.5081], ["O", 0.6529, 0.9753, 0.5714], ["O", 0.9168, 0.4685, 0.3077], ["O", 0.4167, 0.707, 0.5275], ["O", 0.3381, 0.7417, 0.911], ["O", 0.6625, 0.4761, 0.3611], ["Zn", 0.3191, 0.6571, 0.6593], ["O", 0.2461, 0.2093, 0.8775], ["Ho", 0.7689, 0.9207, 0.6838], ["Ho", 0.6359, 0.9321, 0.3838], ["Ho", 0.5211, 0.5552, 0.6606], ["Zn", 0.2855, 0.5223, 0.5504], ["O", 0.399, 0.346, 0.2738], ["Zn", 0.0758, 0.5617, 0.7213], ["O", 0.8665, 0.9398, 0.608], ["O", 0.0941, 0.0508, 0.3439], ["O", 0.2268, 0.9514, 0.2576], ["Zn", 0.9662, 0.3306, 0.5619], ["O", 0.6469, 0.817, 0.2936], ["Ho", 0.4874, 0.9753, 0.639], ["Zn", 0.518, 0.4618, 0.5318], ["O", 0.5959, 0.2469, 0.2954], ["O", 0.9822, 0.0955, 0.8374], ["Zn", 0.503, 0.3802, 0.764], ["O", 0.3832, 0.0802, 0.3693], ["O", 0.8551, 0.0392, 0.3655], ["Ho", 0.0903, 0.1124, 0.7542], ["Zn", 0.1041, 0.0253, 0.864], ["O", 0.9792, 0.8456, 0.8923], ["Zn", 0.1735, 0.2272, 0.5222], ["O", 0.9024, 0.4244, 0.7464], ["Zn", 0.35, 0.8917, 0.878], ["Ho", 0.5967, 0.0533, 0.4997], ["O", 0.2308, 0.5452, 0.4277], ["Zn", 0.6963, 0.9797, 0.2579], ["O", 0.1263, 0.9546, 0.7955], ["Ho", 0.8965, 0.6077, 0.3758], ["O", 0.9222, 0.7326, 0.3035], ["Zn", 0.807, 0.697, 0.4837], ["O", 0.4261, 0.9665, 0.7357], ["Zn", 0.8632, 0.5636, 0.2626], ["Zn", 0.0939, 0.5698, 0.47], ["O", 0.0784, 0.4751, 0.6536], ["Ho", 0.4318, 0.0333, 0.2911], ["O", 0.5388, 0.3782, 0.6859], ["Ho", 0.2846, 0.8754, 0.4086], ["Zn", 0.36, 0.214, 0.6856], ["O", 0.0464, 0.3165, 0.3585], ["Zn", 0.6083, 0.1143, 0.7496], ["O", 0.0436, 0.2156, 0.5795], ["Ho", 0.0294, 0.6018, 0.6025], ["O", 0.3231, 0.0583, 0.6456], ["Zn", 0.0841, 0.7686, 0.7991], ["O", 0.1944, 0.767, 0.4877], ["O", 0.056, 0.189, 0.4604], ["Zn", 0.4162, 0.2327, 0.857], ["O", 0.3083, 0.5183, 0.8502], ["O", 0.8356, 0.7452, 0.4102], ["O", 0.3077, 0.5471, 0.3066], ["O", 0.6316, 0.6179, 0.8532], ["O", 0.8902, 0.6373, 0.8007], ["O", 0.7043, 0.1701, 0.3771], ["O", 0.2693, 0.7715, 0.6197], ["O", 0.1224, 0.3238, 0.7746], ["Ho", 0.8916, 0.7303, 0.724], ["O", 0.5346, 0.8103, 0.8081], ["O", 0.8125, 0.5181, 0.9], ["O", 0.2729, 0.6267, 0.7325], ["O", 0.3419, 0.3257, 0.3933], ["Zn", 0.3229, 0.8047, 0.5436], ["O", 0.3994, 0.056, 0.8514], ["O", 0.9027, 0.6377, 0.5327], ["O", 0.5321, 0.8014, 0.6565], ["O", 0.8296, 0.1615, 0.2637], ["O", 0.5395, 0.9853, 0.2311], ["O", 0.3303, 0.5097, 0.6235], ["O", 0.914, 0.8873, 0.5076], ["Ho", 0.4904, 0.7007, 0.8821], ["O", 0.7075, 0.5704, 0.2446], ["Zn", 0.1826, 0.5979, 0.8667], ["O", 0.0137, 0.4314, 0.8643], ["O", 0.1105, 0.5101, 0.5402], ["O", 0.1579, 0.9729, 0.4378], ["Ho", 0.1228, 0.3113, 0.8602], ["Zn", 0.7649, 0.7474, 0.2772], ["Ho", 0.989, 0.148, 0.3054], ["Ho", 0.5747, 0.2622, 0.3899], ["Zn", 0.1516, 0.3587, 0.6485], ["O", 0.779, 0.8386, 0.7661], ["Ho", 0.1095, 0.8886, 0.5173], ["Ho", 0.7607, 0.4046, 0.5091], ["O", 0.2199, 0.0998, 0.5492], ["O", 0.9121, 0.4592, 0.4365], ["O", 0.118, 0.7009, 0.3735], ["Ho", 0.8179, 0.4081, 0.8267], ["O", 0.7249, 0.7125, 0.6741], ["O", 0.4721, 0.5326, 0.7481], ["O", 0.4374, 0.8725, 0.3357], ["O", 0.4699, 0.8953, 0.4435], ["Zn", 0.342, 0.4137, 0.3319], ["O", 0.6983, 0.8893, 0.8928], ["O", 0.6484, 0.5209, 0.4737], ["O", 0.6094, 0.6308, 0.5763], ["Zn", 0.8261, 0.679, 0.8655], ["O", 0.9966, 0.9442, 0.696], ["H", 0.207, 0.919, 0.2223], ["H", 0.5763, 0.0567, 0.2056], ["H", 0.9378, 0.955, 0.215], ["H", 0.3909, 0.3835, 0.2412], ["H", 0.886, 0.538, 0.9232], ["H", 0.6029, 0.5213, 0.8472], ["H", 0.7653, 0.9049, 0.9187], ["H", 0.9977, 0.8317, 0.9276]]}, "structure_after_r2scan": {"lattice_angstrom": [[11.46, 0.0, 0.0], [-5.73, 9.924, 0.0], [0.0, 0.0, 25.651]], "sites_fractional": [["Mo", 0.2055, 0.7665, 0.0681], ["Se", 0.8733, 0.4339, 0.0044], ["Se", 0.8696, 0.4341, 0.1338], ["Mo", 0.3714, 0.1017, 0.0673], ["Se", 0.0389, 0.7657, 0.004], ["Se", 0.038, 0.7676, 0.1328], ["Mo", 0.2049, 0.2666, 0.0671], ["Se", 0.8732, 0.9357, 0.0027], ["Se", 0.8705, 0.9346, 0.1306], ["Mo", 0.3701, 0.5999, 0.0679], ["Se", 0.0397, 0.2703, 0.0023], ["Se", 0.0386, 0.2653, 0.1329], ["Mo", 0.5382, 0.9345, 0.0665], ["Se", 0.2021, 0.5982, 0.0038], ["Se", 0.2058, 0.6012, 0.1338], ["Mo", 0.5393, 0.4353, 0.0671], ["Se", 0.2049, 0.1003, 0.002], ["Se", 0.2054, 0.1012, 0.1325], ["Mo", 0.7045, 0.7666, 0.0665], ["Se", 0.3715, 0.4344, 0.0023], ["Se", 0.3719, 0.4333, 0.1321], ["Mo", 0.8723, 0.1027, 0.0666], ["Se", 0.536, 0.765, 0.0028], ["Se", 0.5389, 0.7683, 0.1318], ["Mo", 0.7042, 0.268, 0.0676], ["Se", 0.3699, 0.9338, 0.0026], ["Se", 0.3726, 0.9353, 0.1317], ["Mo", 0.87, 0.6002, 0.0681], ["Se", 0.5385, 0.2681, 0.002], ["Se", 0.5379, 0.2686, 0.1325], ["Mo", 0.0397, 0.935, 0.0675], ["Se", 0.706, 0.6008, 0.0017], ["Se", 0.7038, 0.6023, 0.132], ["Mo", 0.0383, 0.4336, 0.0695], ["Se", 0.7049, 0.1024, 0.0017], ["Se", 0.706, 0.1017, 0.1306], ["O", 0.1787, 0.2061, 0.6756], ["Zn", 0.1843, 0.8535, 0.6626], ["Zn", 0.3949, 0.137, 0.571], ["O", 0.0848, 0.7292, 0.7167], ["Zn", 0.3678, 0.7851, 0.7705], ["Ho", 0.8789, 0.2022, 0.4259], ["Zn", 0.4051, 0.6695, 0.4526], ["O", 0.3203, 0.3826, 0.5109], ["O", 0.4236, 0.9833, 0.5566], ["Zn", 0.56, 0.7593, 0.5779], ["Ho", 0.8475, 0.0214, 0.5365], ["O", 0.56, 0.3152, 0.5726], ["Ho", 0.695, 0.3473, 0.6451], ["Zn", 0.2879, 0.4822, 0.7715], ["O", 0.3263, 0.1908, 0.7615], ["Zn", 0.2414, 0.1034, 0.3901], ["Zn", 0.4505, 0.6863, 0.321], ["Ho", 0.1211, 0.4993, 0.3496], ["O", 0.5264, 0.6713, 0.398], ["O", 0.7404, 0.9756, 0.4602], ["Ho", 0.7629, 0.988, 0.8131], ["Zn", 0.052, 0.8809, 0.2964], ["O", 0.8469, 0.5697, 0.6509], ["O", 0.5829, 0.3579, 0.8241], ["Ho", 0.9499, 0.9429, 0.4214], ["O", 0.6341, 0.1444, 0.6733], ["O", 0.9126, 0.9205, 0.2568], ["O", 0.7295, 0.1665, 0.8016], ["Zn", 0.918, 0.2621, 0.7467], ["Zn", 0.3142, 0.0162, 0.7798], ["Zn", 0.5834, 0.3825, 0.286], ["Ho", 0.8211, 0.7107, 0.597], ["Zn", 0.5986, 0.682, 0.7799], ["Zn", 0.6136, 0.5658, 0.4053], ["O", 0.587, 0.2067, 0.4699], ["O", 0.0525, 0.8189, 0.6036], ["O", 0.8703, 0.084, 0.7313], ["Zn", 0.2245, 0.3513, 0.439], ["O", 0.8391, 0.3776, 0.5851], ["Zn", 0.7688, 0.2375, 0.306], ["Ho", 0.0805, 0.0325, 0.6233], ["O", 0.2245, 0.7492, 0.824], ["O", 0.8165, 0.2031, 0.5095], ["O", 0.6471, 0.956, 0.5723], ["O", 0.9074, 0.4374, 0.311], ["O", 0.4075, 0.6851, 0.5288], ["O", 0.3371, 0.7403, 0.9127], ["O", 0.6529, 0.4476, 0.3615], ["Zn", 0.3082, 0.6383, 0.6599], ["O", 0.2353, 0.2031, 0.8761], ["Ho", 0.7618, 0.9044, 0.6823], ["Ho", 0.6256, 0.9042, 0.3866], ["Ho", 0.5144, 0.5429, 0.6606], ["Zn", 0.2756, 0.5007, 0.5519], ["O", 0.3921, 0.3273, 0.2742], ["Zn", 0.0679, 0.5479, 0.7219], ["O", 0.86, 0.9202, 0.6075], ["O", 0.0815, 0.019, 0.3459], ["O", 0.2181, 0.9195, 0.2604], ["Zn", 0.9567, 0.3097, 0.5628], ["O", 0.6374, 0.7817, 0.2973], ["Ho", 0.4803, 0.9564, 0.6387], ["Zn", 0.5098, 0.4406, 0.5316], ["O", 0.5858, 0.2148, 0.296], ["O", 0.9732, 0.0888, 0.8346], ["Zn", 0.4999, 0.3699, 0.7616], ["O", 0.3755, 0.0528, 0.3695], ["O", 0.8452, 0.0123, 0.369], ["Ho", 0.0803, 0.0989, 0.7529], ["Zn", 0.0924, 0.0179, 0.8626], ["O", 0.9523, 0.8443, 0.8928], ["Zn", 0.1636, 0.2049, 0.5233], ["O", 0.8943, 0.4119, 0.7466], ["Zn", 0.3442, 0.8867, 0.8787], ["Ho", 0.5883, 0.0301, 0.5007], ["O", 0.22, 0.52, 0.4291], ["Zn", 0.6932, 0.9458, 0.2624], ["O", 0.1173, 0.9449, 0.7955], ["Ho", 0.8866, 0.5787, 0.3776], ["O", 0.912, 0.6986, 0.3045], ["Zn", 0.8, 0.6732, 0.4841], ["O", 0.4183, 0.9551, 0.7348], ["Zn", 0.8528, 0.529, 0.2649], ["Zn", 0.0837, 0.5478, 0.4711], ["O", 0.0699, 0.4587, 0.6546], ["Ho", 0.425, 0.0011, 0.2924], ["O", 0.5289, 0.3649, 0.6836], ["Ho", 0.2739, 0.8496, 0.4102], ["Zn", 0.3506, 0.1981, 0.6854], ["O", 0.0353, 0.2884, 0.3619], ["Zn", 0.6013, 0.1047, 0.7475], ["O", 0.0338, 0.1942, 0.5802], ["Ho", 0.0181, 0.5815, 0.6027], ["O", 0.3149, 0.0422, 0.6453], ["Zn", 0.0776, 0.7586, 0.7971], ["O", 0.1862, 0.7463, 0.4889], ["O", 0.0412, 0.16, 0.4622], ["Zn", 0.404, 0.2255, 0.8526], ["O", 0.3013, 0.5122, 0.8498], ["O", 0.8297, 0.7198, 0.4105], ["O", 0.2945, 0.52, 0.3087], ["O", 0.6203, 0.6074, 0.853], ["O", 0.8826, 0.6256, 0.7991], ["O", 0.6934, 0.1396, 0.3778], ["O", 0.2602, 0.7535, 0.6204], ["O", 0.1162, 0.3131, 0.7722], ["Ho", 0.8836, 0.7161, 0.7224], ["O", 0.5268, 0.8011, 0.8075], ["O", 0.8113, 0.5149, 0.8987], ["O", 0.2643, 0.6158, 0.7334], ["O", 0.3275, 0.2973, 0.3945], ["Zn", 0.3142, 0.7835, 0.5447], ["O", 0.3891, 0.0488, 0.8513], ["O", 0.8976, 0.6183, 0.5331], ["O", 0.5252, 0.7845, 0.6567], ["O", 0.8229, 0.1297, 0.2662], ["O", 0.5411, 0.9575, 0.2335], ["O", 0.3213, 0.4911, 0.6251], ["O", 0.9053, 0.8653, 0.5079], ["Ho", 0.4856, 0.6966, 0.8805], ["O", 0.6995, 0.5355, 0.2434], ["Zn", 0.1782, 0.5906, 0.8662], ["O", 0.0061, 0.4249, 0.8637], ["O", 0.1011, 0.4903, 0.5415], ["O", 0.149, 0.9465, 0.4387], ["Ho", 0.1135, 0.3043, 0.8563], ["Zn", 0.7541, 0.7115, 0.2793], ["Ho", 0.9794, 0.1198, 0.3101], ["Ho", 0.5666, 0.2333, 0.3894], ["Zn", 0.1417, 0.3404, 0.6499], ["O", 0.7707, 0.8268, 0.7646], ["Ho", 0.0986, 0.8645, 0.5184], ["Ho", 0.7525, 0.3811, 0.5086], ["O", 0.2081, 0.075, 0.5493], ["O", 0.9019, 0.4328, 0.4375], ["O", 0.1076, 0.673, 0.3764], ["Ho", 0.8099, 0.3987, 0.8247], ["O", 0.7189, 0.698, 0.673], ["O", 0.4661, 0.522, 0.7468], ["O", 0.4303, 0.8451, 0.3377], ["O", 0.46, 0.8713, 0.4448], ["Zn", 0.3317, 0.3879, 0.3335], ["O", 0.6965, 0.879, 0.8904], ["O", 0.6418, 0.4963, 0.4742], ["O", 0.6011, 0.6097, 0.5766], ["Zn", 0.8167, 0.6706, 0.8623], ["O", 0.9869, 0.9286, 0.6962], ["H", 0.1956, 0.8717, 0.2277], ["H", 0.5884, 0.0344, 0.2107], ["H", 0.922, 0.9292, 0.2193], ["H", 0.3882, 0.3737, 0.2434], ["H", 0.8977, 0.5371, 0.9132], ["H", 0.5922, 0.511, 0.8467], ["H", 0.7722, 0.8851, 0.9093], ["H", 0.9845, 0.8213, 0.9238]]}, "definitions": "The barrier for holes is the channel's valence edge less the insulator's, and that for electrons is the insulator's conduction edge less the channel's. By our own rule, the glass's valence edge passes over one filled level for every 20 anions, which in oxides usually puts it 0.2 to 0.7 eV under the highest, and with nitrogen can put it further. Its conduction edge passes over up to as many empty levels that are spread over fewer than ten atoms.", "run_times": ["r²SCAN and HSE06 on the channel in our DFT code, 2 runs (3 to 12 atoms): 10 to 58 s each on 16 vCPUs (AMD EPYC).", "melt, quench and vibrations of the glass with PET-MAD, 6 runs (121 atoms): 2,553 to 4,402 s each on 4 vCPUs (AMD EPYC).", "r²SCAN relaxation of the glass in our DFT code, 6 runs (121 atoms): 184 to 1,174 s each on 16 vCPUs (AMD EPYC, Intel Xeon).", "levels of the glass in our DFT code, once with HSE06 and twice with dielectric-dependent PBE0, 6 runs (121 atoms): 358 to 782 s each on 16 vCPUs (AMD EPYC, Intel Xeon).", "melt and quench of the film with PET-MAD, 16 runs (155 atoms): 1,091 to 3,408 s each on 4 vCPUs (AMD EPYC, Intel Xeon).", "relaxation of the sheet on the film with PET-MAD and D3, 16 runs (191 atoms): 357 to 1,257 s each on 4 vCPUs (AMD EPYC).", "r²SCAN+rVV10 relaxation of the stack in our DFT code, 15 runs (191 atoms): 108 to 207 s each on 16 vCPUs (AMD EPYC, Intel Xeon).", "r²SCAN+rVV10 relaxation of the stack in our DFT code, with no result as it stopped with an error, 2 runs: 289 to 311 s each on 16 vCPUs (AMD EPYC)."]}